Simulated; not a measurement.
{"material": "amorphous Hf₀.₉In₀.₁O₁.₉₅ on Si", "family": "amorphous insulators on silicon, germanium and other cubic channels", "design": {"channel": "Si", "host": "Hf", "guest": "In", "share": 0.1, "nitrogen": 0}, "what": "one periodic stack of amorphous Hf₀.₉In₀.₁O₁.₉₅ and Si(001), with two interfaces", "formula": "Hf34In4O90Si88", "method": "A stack is periodic, with two abrupt interfaces on Si(001), and has no native oxide, interlayer, hydrogen or fixed charge. The insulator has just enough extra anions to take the electrons of the faces' cut bonds. The insulator was melted and quenched between the faces by the learned potential PET-MAD, with every mass set to 25 u, under restraints that keep the channel whole, its back bonds free of anions, the anions apart and the film unpolarised. Then r²SCAN relaxed it for up to about eight steps at one k-point, with the channel's inner planes held, and lined up the two sides by the potentials at their atoms. The insulator's edges are medians over 6 cells of the glass alone, which PET-MAD quenched and r²SCAN relaxed. They are from PBE0 with 1/ε∞ of exact exchange, in one snapshot of PET-MAD's zero-point and 300 K vibrations. The channel's edges are HSE06's at r²SCAN's lattice, with the valence edge raised as spin–orbit coupling raises r²SCAN's. The code is our DFT code, but for the channel's lattice and spin–orbit shift and the glass's ε∞, which are VASP's.", "check_against_measurements": {"summary": "This method failed its check, against internal photoemission from one group on 12 channels and photoemission from seven groups on silicon. Between channels, a change in the insulator's conduction edge over the channel's valence edge was 0.68 eV off (root mean square), where 0.5 was allowed and predicting no change gives 0.70. A change of insulator was 0.69 eV off for electrons, against 0.64, and 0.87 for holes, against 0.92. Without silica, both were about twice as far off as predicting no change. Against internal photoemission, the conduction edges of insulators other than silica lay 0.5 eV too low on silicon, on average, and 0.5 eV too high on germanium. Barriers for holes were 0.7 eV too high on average, and Al₂O₃'s and HfO₂'s on silicon 0.9 to 2.3 eV too high. Nine of the alloy channels weren't compared, SiGe among them. The channel's gap, which the barrier for electrons subtracts, is unchecked, as are the density, the permittivity and the bonds.", "properties": {}}, "caveats": ["The potential feels no long-range field, and it sets where the ions near the interface end up, and so the interface's dipole. Melting eight pairs again in r²SCAN moved their mean barriers by up to 0.7 eV, and the standard errors leave that out.", "A stack has a gap if r²SCAN gives it over 0.3 eV at its one k-point. The others are averaged in, and the mean is unsound if they are the majority.", "By our own rule, a cell is partly crystallised if its cations' strongest Bragg peak is over half a perfect crystal's. Glassy ones have 0.15 to 0.4 of it, and some lie between.", "The hybrid's gaps of these glasses can miss those of real films by about 2 eV either way. Silica's is 9.9 eV against a measured 8.9 (Afanas'ev and Stesmans, 2000)."], "against_photoemission": "This very pair wasn't compared. In the check's HfO₂ on Si, the insulator's conduction edge over the channel's valence edge is 0.65 eV below the median of 3 series of measurements (whose values span 0.1 eV), and the barrier for holes is 1.12 eV above the median of 6 series of measurements (whose values span 0.6 eV). In the check's Hf₀.₉Si₀.₁O₂ on Si, the insulator's conduction edge over the channel's valence edge is 0.25 eV below one group's measured value, and the barrier for holes is 0.63 eV above one group's measured value. This design may miss by another amount.", "this_stack": {"electron_barrier_ev": 0.887, "hole_barrier_ev": 3.697, "r2scan_gap_at_one_k_point_ev": 1.373}, "mean_of_all_stacks": {"electron_barrier_ev": 1.417, "hole_barrier_ev": 3.167, "percent_with_a_gap": 50.0}, "partly_crystallised": false, "strongest_bragg_peak_of_the_cations": 0.218, "mean_atom_of_the_channel_faces": {"bonds_to_insulator_anions": 2.062, "bonds_to_insulator_cations": 0.0, "bonds_along_the_face": 0.0, "share_with_under_four_bonds": 0.0}, "largest_force_left_ev_angstrom": 0.076, "quench_ps": 13.8, "structure_from_learned_potential": {"lattice_angstrom": [[10.88, 0.0, 0.0], [0.0, 10.88, 0.0], [0.0, 0.0, 30.711]], "sites_fractional": [["Si", 0.9715, 0.0399, 0.4574], ["Si", 0.1992, 0.2209, 0.4448], ["Si", 0.9824, 0.4809, 0.4476], ["Si", 0.2737, 0.757, 0.447], ["Si", 0.4745, 0.9706, 0.443], ["Si", 0.7696, 0.2833, 0.4404], ["Si", 0.5303, 0.5138, 0.4423], ["Si", 0.7325, 0.7223, 0.4439], ["Si", 0.116, 0.3725, 0.3994], ["Si", 0.3615, 0.12, 0.4031], ["Si", 0.1235, 0.8574, 0.404], ["Si", 0.3775, 0.6181, 0.4012], ["Si", 0.6262, 0.3777, 0.3957], ["Si", 0.8682, 0.1309, 0.3991], ["Si", 0.6242, 0.8697, 0.4], ["Si", 0.8771, 0.6205, 0.4004], ["Si", 0.9973, 0.2486, 0.3537], ["Si", 0.2429, 0.9951, 0.3566], ["Si", 0.9988, 0.7459, 0.3553], ["Si", 0.2486, 0.4971, 0.3563], ["Si", 0.4936, 0.2453, 0.3567], ["Si", 0.7473, 0.9985, 0.3557], ["Si", 0.4983, 0.7463, 0.355], ["Si", 0.7528, 0.5015, 0.3533], ["Si", 0.125, 0.125, 0.31], ["Si", 0.375, 0.375, 0.31], ["Si", 0.125, 0.625, 0.31], ["Si", 0.375, 0.875, 0.31], ["Si", 0.625, 0.125, 0.31], ["Si", 0.875, 0.375, 0.31], ["Si", 0.625, 0.625, 0.31], ["Si", 0.875, 0.875, 0.31], ["Si", 0.0, 0.0, 0.2657], ["Si", 0.25, 0.25, 0.2657], ["Si", 0.0, 0.5, 0.2657], ["Si", 0.25, 0.75, 0.2657], ["Si", 0.5, 0.0, 0.2657], ["Si", 0.75, 0.25, 0.2657], ["Si", 0.5, 0.5, 0.2657], ["Si", 0.75, 0.75, 0.2657], ["Si", 0.125, 0.375, 0.2214], ["Si", 0.375, 0.125, 0.2214], ["Si", 0.125, 0.875, 0.2214], ["Si", 0.375, 0.625, 0.2214], ["Si", 0.625, 0.375, 0.2214], ["Si", 0.875, 0.125, 0.2214], ["Si", 0.625, 0.875, 0.2214], ["Si", 0.875, 0.625, 0.2214], ["Si", 0.0, 0.25, 0.1771], ["Si", 0.25, 0.0, 0.1771], ["Si", 0.0, 0.75, 0.1771], ["Si", 0.25, 0.5, 0.1771], ["Si", 0.5, 0.25, 0.1771], ["Si", 0.75, 0.0, 0.1771], ["Si", 0.5, 0.75, 0.1771], ["Si", 0.75, 0.5, 0.1771], ["Si", 0.125, 0.125, 0.1328], ["Si", 0.375, 0.375, 0.1328], ["Si", 0.125, 0.625, 0.1328], ["Si", 0.375, 0.875, 0.1328], ["Si", 0.625, 0.125, 0.1328], ["Si", 0.875, 0.375, 0.1328], ["Si", 0.625, 0.625, 0.1328], ["Si", 0.875, 0.875, 0.1328], ["Si", 0.0001, 0.9965, 0.0884], ["Si", 0.2513, 0.2538, 0.0888], ["Si", 0.9973, 0.5033, 0.0866], ["Si", 0.2555, 0.7464, 0.0879], ["Si", 0.4974, 0.0003, 0.0894], ["Si", 0.7534, 0.2487, 0.0876], ["Si", 0.4995, 0.4975, 0.087], ["Si", 0.7526, 0.7515, 0.0881], ["Si", 0.1259, 0.3754, 0.0439], ["Si", 0.3803, 0.1318, 0.0453], ["Si", 0.1325, 0.8753, 0.0453], ["Si", 0.3754, 0.6206, 0.0407], ["Si", 0.6319, 0.3771, 0.0429], ["Si", 0.8749, 0.1181, 0.0431], ["Si", 0.619, 0.8724, 0.0464], ["Si", 0.8813, 0.6388, 0.0403], ["Si", 0.0239, 0.2254, 0.0021], ["Si", 0.235, 0.0252, 0.004], ["Si", 0.0383, 0.7418, 0.9948], ["Si", 0.2289, 0.5143, 0.9963], ["Si", 0.5289, 0.2279, 0.0001], ["Si", 0.7276, 0.0061, 0.0013], ["Si", 0.5206, 0.7314, 0.9984], ["Si", 0.7335, 0.5296, 0.0001], ["In", 0.4292, 0.7398, 0.5434], ["O", 0.3896, 0.2481, 0.5677], ["Hf", 0.2141, 0.5772, 0.6513], ["O", 0.476, 0.7929, 0.9532], ["O", 0.8327, 0.4888, 0.8615], ["O", 0.1012, 0.4839, 0.5972], ["O", 0.6526, 0.9505, 0.7441], ["O", 0.1107, 0.2133, 0.6332], ["O", 0.8175, 0.4388, 0.6311], ["Hf", 0.9933, 0.2978, 0.7544], ["O", 0.7686, 0.9241, 0.9604], ["O", 0.6354, 0.4564, 0.8052], ["O", 0.301, 0.3418, 0.8301], ["Hf", 0.0615, 0.8507, 0.8851], ["O", 0.8184, 0.6885, 0.7103], ["O", 0.3066, 0.5247, 0.5477], ["Hf", 0.5847, 0.8233, 0.7912], ["In", 0.503, 0.2, 0.6138], ["Hf", 0.0425, 0.7876, 0.6195], ["O", 0.5266, 0.7608, 0.8555], ["O", 0.2153, 0.7818, 0.6811], ["Hf", 0.3682, 0.3729, 0.5242], ["O", 0.5772, 0.3486, 0.6467], ["O", 0.6928, 0.676, 0.8029], ["O", 0.7196, 0.689, 0.8997], ["O", 0.0268, 0.9077, 0.4426], ["O", 0.9805, 0.8508, 0.6815], ["O", 0.0386, 0.5253, 0.4941], ["O", 0.9437, 0.6036, 0.7735], ["Hf", 0.5868, 0.175, 0.9064], ["O", 0.6751, 0.2202, 0.7295], ["O", 0.859, 0.19, 0.6223], ["O", 0.4209, 0.9135, 0.7098], ["O", 0.7113, 0.9134, 0.8308], ["Hf", 0.0331, 0.704, 0.7257], ["O", 0.0238, 0.6254, 0.6626], ["O", 0.0367, 0.7655, 0.5504], ["Hf", 0.2486, 0.4429, 0.8854], ["O", 0.1726, 0.3116, 0.7304], ["O", 0.1272, 0.622, 0.9865], ["Hf", 0.8752, 0.0042, 0.8195], ["O", 0.1283, 0.1225, 0.9898], ["O", 0.8596, 0.7176, 0.6008], ["O", 0.2662, 0.0831, 0.7866], ["Hf", 0.2615, 0.4403, 0.7686], ["In", 0.985, 0.3531, 0.6213], ["O", 0.9764, 0.2827, 0.9575], ["O", 0.2024, 0.695, 0.6013], ["O", 0.6233, 0.6254, 0.9874], ["O", 0.3756, 0.8655, 0.4591], ["O", 0.6302, 0.1179, 0.659], ["Hf", 0.7505, 0.0246, 0.6176], ["Hf", 0.1247, 0.9922, 0.7682], ["Hf", 0.6669, 0.2721, 0.7947], ["Hf", 0.8767, 0.3723, 0.914], ["O", 0.5057, 0.1517, 0.7762], ["Hf", 0.6281, 0.587, 0.858], ["O", 0.091, 0.1295, 0.4656], ["O", 0.1456, 0.9506, 0.6194], ["O", 0.0605, 0.417, 0.8862], ["Hf", 0.5001, 0.4783, 0.6838], ["O", 0.881, 0.0087, 0.5008], ["O", 0.271, 0.4601, 0.9492], ["Hf", 0.8692, 0.8359, 0.5413], ["O", 0.6883, 0.4687, 0.7068], ["O", 0.9156, 0.8918, 0.7657], ["O", 0.4158, 0.3983, 0.7337], ["Hf", 0.29, 0.9435, 0.66], ["O", 0.7165, 0.2209, 0.4843], ["O", 0.0286, 0.8098, 0.9482], ["O", 0.3921, 0.6376, 0.6774], ["O", 0.1605, 0.805, 0.7615], ["Hf", 0.0156, 0.061, 0.6508], ["Hf", 0.3321, 0.7365, 0.7371], ["Hf", 0.7618, 0.5437, 0.7616], ["O", 0.4376, 0.5468, 0.8715], ["O", 0.5398, 0.016, 0.4881], ["Hf", 0.4004, 0.919, 0.9129], ["O", 0.9917, 0.7127, 0.8578], ["O", 0.624, 0.6244, 0.4574], ["O", 0.8724, 0.3816, 0.4579], ["O", 0.3244, 0.4244, 0.6518], ["O", 0.4975, 0.4384, 0.4863], ["Hf", 0.9977, 0.5416, 0.8372], ["O", 0.3832, 0.0845, 0.88], ["O", 0.2641, 0.8247, 0.8809], ["O", 0.7159, 0.9229, 0.561], ["O", 0.1489, 0.0418, 0.7003], ["O", 0.3968, 0.8281, 0.7932], ["O", 0.3889, 0.125, 0.6682], ["O", 0.923, 0.9515, 0.6027], ["O", 0.5813, 0.9873, 0.9062], ["In", 0.2538, 0.258, 0.6747], ["O", 0.7507, 0.2449, 0.9086], ["Hf", 0.7264, 0.8676, 0.8992], ["O", 0.6301, 0.1175, 0.985], ["Hf", 0.54, 0.0796, 0.718], ["O", 0.9899, 0.1253, 0.7733], ["O", 0.1966, 0.5865, 0.8531], ["Hf", 0.534, 0.7789, 0.6671], ["O", 0.1865, 0.5785, 0.7235], ["O", 0.4262, 0.8685, 0.6251], ["O", 0.2507, 0.2958, 0.4863], ["O", 0.542, 0.7219, 0.7329], ["O", 0.2325, 0.7048, 0.4941], ["Hf", 0.3527, 0.6945, 0.8417], ["Hf", 0.6888, 0.0696, 0.5167], ["O", 0.3481, 0.6019, 0.7838], ["Hf", 0.8127, 0.8894, 0.7117], ["O", 0.548, 0.2497, 0.8492], ["Hf", 0.1407, 0.6034, 0.5414], ["O", 0.4868, 0.2654, 0.9506], ["O", 0.296, 0.9764, 0.9593], ["O", 0.7943, 0.7622, 0.4902], ["O", 0.6925, 0.872, 0.6566], ["O", 0.794, 0.4754, 0.9563], ["O", 0.8502, 0.0481, 0.6837], ["O", 0.8337, 0.374, 0.7747], ["O", 0.0848, 0.4183, 0.7949], ["O", 0.6489, 0.1382, 0.5741], ["Hf", 0.7962, 0.6115, 0.6482], ["O", 0.0668, 0.9671, 0.832], ["Hf", 0.3795, 0.1732, 0.8247], ["Hf", 0.7478, 0.2881, 0.673], ["O", 0.8921, 0.9422, 0.8832], ["O", 0.7839, 0.1605, 0.8216], ["O", 0.9295, 0.3124, 0.6936], ["O", 0.6129, 0.6236, 0.6439]]}, "structure_after_r2scan": {"lattice_angstrom": [[10.88, 0.0, 0.0], [0.0, 10.88, 0.0], [0.0, 0.0, 30.711]], "sites_fractional": [["Si", 0.9724, 0.0412, 0.4554], ["Si", 0.2001, 0.2213, 0.444], ["Si", 0.9827, 0.4817, 0.4461], ["Si", 0.2753, 0.7604, 0.4458], ["Si", 0.4756, 0.9726, 0.4419], ["Si", 0.7716, 0.2852, 0.4392], ["Si", 0.5306, 0.514, 0.4412], ["Si", 0.7306, 0.7227, 0.4433], ["Si", 0.1174, 0.3733, 0.3992], ["Si", 0.3619, 0.1212, 0.4031], ["Si", 0.1237, 0.8571, 0.4029], ["Si", 0.3773, 0.6184, 0.4009], ["Si", 0.6266, 0.3777, 0.3952], ["Si", 0.8677, 0.1323, 0.398], ["Si", 0.6244, 0.8709, 0.3998], ["Si", 0.8767, 0.622, 0.4004], ["Si", 0.9983, 0.2497, 0.3533], ["Si", 0.2427, 0.9949, 0.3565], ["Si", 0.9987, 0.7461, 0.3548], ["Si", 0.2489, 0.4973, 0.3557], ["Si", 0.4934, 0.2454, 0.3562], ["Si", 0.7474, 0.9984, 0.3552], ["Si", 0.4987, 0.7466, 0.3546], ["Si", 0.7533, 0.5021, 0.353], ["Si", 0.125, 0.125, 0.31], ["Si", 0.375, 0.375, 0.31], ["Si", 0.125, 0.625, 0.31], ["Si", 0.375, 0.875, 0.31], ["Si", 0.625, 0.125, 0.31], ["Si", 0.875, 0.375, 0.31], ["Si", 0.625, 0.625, 0.31], ["Si", 0.875, 0.875, 0.31], ["Si", 0.0, 0.0, 0.2657], ["Si", 0.25, 0.25, 0.2657], ["Si", 0.0, 0.5, 0.2657], ["Si", 0.25, 0.75, 0.2657], ["Si", 0.5, 0.0, 0.2657], ["Si", 0.75, 0.25, 0.2657], ["Si", 0.5, 0.5, 0.2657], ["Si", 0.75, 0.75, 0.2657], ["Si", 0.125, 0.375, 0.2214], ["Si", 0.375, 0.125, 0.2214], ["Si", 0.125, 0.875, 0.2214], ["Si", 0.375, 0.625, 0.2214], ["Si", 0.625, 0.375, 0.2214], ["Si", 0.875, 0.125, 0.2214], ["Si", 0.625, 0.875, 0.2214], ["Si", 0.875, 0.625, 0.2214], ["Si", 0.0, 0.25, 0.1771], ["Si", 0.25, 0.0, 0.1771], ["Si", 0.0, 0.75, 0.1771], ["Si", 0.25, 0.5, 0.1771], ["Si", 0.5, 0.25, 0.1771], ["Si", 0.75, 0.0, 0.1771], ["Si", 0.5, 0.75, 0.1771], ["Si", 0.75, 0.5, 0.1771], ["Si", 0.125, 0.125, 0.1328], ["Si", 0.375, 0.375, 0.1328], ["Si", 0.125, 0.625, 0.1328], ["Si", 0.375, 0.875, 0.1328], ["Si", 0.625, 0.125, 0.1328], ["Si", 0.875, 0.375, 0.1328], ["Si", 0.625, 0.625, 0.1328], ["Si", 0.875, 0.875, 0.1328], ["Si", 0.9991, 0.9981, 0.0882], ["Si", 0.2507, 0.2551, 0.0887], ["Si", 0.9973, 0.5044, 0.0864], ["Si", 0.2544, 0.7479, 0.0878], ["Si", 0.497, 0.0011, 0.0892], ["Si", 0.7525, 0.25, 0.0876], ["Si", 0.499, 0.4991, 0.0868], ["Si", 0.7519, 0.7526, 0.0879], ["Si", 0.1261, 0.3778, 0.0433], ["Si", 0.3804, 0.1337, 0.0448], ["Si", 0.1321, 0.8776, 0.0448], ["Si", 0.3756, 0.624, 0.0401], ["Si", 0.6329, 0.3801, 0.0424], ["Si", 0.8751, 0.1219, 0.0426], ["Si", 0.6193, 0.875, 0.0456], ["Si", 0.8817, 0.6409, 0.0398], ["Si", 0.024, 0.2287, 0.0016], ["Si", 0.2337, 0.029, 0.0041], ["Si", 0.0381, 0.7441, 0.9948], ["Si", 0.2286, 0.5184, 0.9964], ["Si", 0.5292, 0.232, 0.0002], ["Si", 0.7277, 0.0107, 0.0015], ["Si", 0.5215, 0.7346, 0.9979], ["Si", 0.7337, 0.5334, 0.9998], ["In", 0.4313, 0.7252, 0.5401], ["O", 0.3893, 0.2561, 0.569], ["Hf", 0.2181, 0.5922, 0.6502], ["O", 0.478, 0.7984, 0.9522], ["O", 0.8375, 0.4992, 0.8602], ["O", 0.1007, 0.4944, 0.5961], ["O", 0.6558, 0.9594, 0.7422], ["O", 0.1143, 0.224, 0.6325], ["O", 0.8204, 0.4507, 0.6308], ["Hf", 0.9991, 0.3075, 0.7534], ["O", 0.7697, 0.9314, 0.9597], ["O", 0.64, 0.4631, 0.8047], ["O", 0.3047, 0.3499, 0.8288], ["Hf", 0.0659, 0.8608, 0.8858], ["O", 0.8244, 0.6989, 0.7095], ["O", 0.3055, 0.5297, 0.5453], ["Hf", 0.5903, 0.8302, 0.7902], ["In", 0.509, 0.2082, 0.613], ["Hf", 0.0468, 0.7996, 0.6178], ["O", 0.532, 0.7638, 0.8531], ["O", 0.2193, 0.7915, 0.679], ["Hf", 0.3659, 0.375, 0.5235], ["O", 0.5809, 0.3584, 0.6462], ["O", 0.6976, 0.6828, 0.8018], ["O", 0.7251, 0.6982, 0.8983], ["O", 0.0269, 0.908, 0.4412], ["O", 0.9837, 0.8619, 0.6797], ["O", 0.0405, 0.53, 0.4923], ["O", 0.9489, 0.6118, 0.7726], ["Hf", 0.5906, 0.1819, 0.9072], ["O", 0.6761, 0.2313, 0.7287], ["O", 0.8611, 0.2016, 0.6214], ["O", 0.423, 0.9211, 0.7091], ["O", 0.7173, 0.9192, 0.8295], ["Hf", 0.0367, 0.715, 0.725], ["O", 0.028, 0.6385, 0.6615], ["O", 0.0375, 0.772, 0.5491], ["Hf", 0.2558, 0.4519, 0.885], ["O", 0.1778, 0.3227, 0.7285], ["O", 0.1258, 0.6241, 0.985], ["Hf", 0.881, 0.0102, 0.8188], ["O", 0.1272, 0.1251, 0.9883], ["O", 0.8618, 0.7283, 0.5999], ["O", 0.2731, 0.0941, 0.7856], ["Hf", 0.2652, 0.4501, 0.7678], ["In", 0.9858, 0.3615, 0.6191], ["O", 0.9768, 0.2868, 0.9565], ["O", 0.2062, 0.7054, 0.5993], ["O", 0.6233, 0.6283, 0.9857], ["O", 0.3776, 0.8674, 0.4583], ["O", 0.634, 0.1255, 0.6584], ["Hf", 0.7554, 0.0338, 0.6164], ["Hf", 0.1308, 0.0043, 0.7681], ["Hf", 0.6709, 0.2788, 0.7946], ["Hf", 0.8812, 0.3805, 0.9137], ["O", 0.5109, 0.1598, 0.7763], ["Hf", 0.6335, 0.5951, 0.8576], ["O", 0.0922, 0.1293, 0.4644], ["O", 0.1504, 0.9614, 0.6185], ["O", 0.0653, 0.4253, 0.8851], ["Hf", 0.5062, 0.4914, 0.6826], ["O", 0.8821, 0.0114, 0.4991], ["O", 0.2726, 0.4662, 0.9487], ["Hf", 0.8699, 0.8418, 0.5395], ["O", 0.6927, 0.4796, 0.7065], ["O", 0.9204, 0.9008, 0.7644], ["O", 0.4187, 0.4108, 0.7319], ["Hf", 0.2944, 0.9552, 0.6592], ["O", 0.7151, 0.2232, 0.4828], ["O", 0.0284, 0.8129, 0.9477], ["O", 0.3967, 0.6508, 0.6766], ["O", 0.1654, 0.8177, 0.7593], ["Hf", 0.0208, 0.0708, 0.6504], ["Hf", 0.3363, 0.7478, 0.736], ["Hf", 0.7677, 0.5507, 0.7616], ["O", 0.4384, 0.5541, 0.8709], ["O", 0.5411, 0.0192, 0.4871], ["Hf", 0.4015, 0.9267, 0.9134], ["O", 0.0015, 0.7234, 0.8568], ["O", 0.6236, 0.6238, 0.4576], ["O", 0.8746, 0.3816, 0.458], ["O", 0.3299, 0.4403, 0.6498], ["O", 0.4944, 0.4385, 0.4852], ["Hf", 0.0039, 0.5509, 0.8373], ["O", 0.3836, 0.0935, 0.88], ["O", 0.2678, 0.8322, 0.8801], ["O", 0.7202, 0.93, 0.5608], ["O", 0.1521, 0.0502, 0.6997], ["O", 0.4018, 0.8375, 0.7923], ["O", 0.3922, 0.1361, 0.6683], ["O", 0.9282, 0.964, 0.6014], ["O", 0.5836, 0.994, 0.9041], ["In", 0.2603, 0.2743, 0.672], ["O", 0.753, 0.2552, 0.9068], ["Hf", 0.7307, 0.8766, 0.899], ["O", 0.6301, 0.1215, 0.9836], ["Hf", 0.5427, 0.0905, 0.7177], ["O", 0.9956, 0.1354, 0.7725], ["O", 0.2016, 0.5932, 0.8515], ["Hf", 0.5385, 0.7914, 0.6659], ["O", 0.1894, 0.5898, 0.7224], ["O", 0.4325, 0.884, 0.6248], ["O", 0.2492, 0.2951, 0.4864], ["O", 0.5481, 0.7313, 0.7318], ["O", 0.2372, 0.7107, 0.494], ["Hf", 0.3556, 0.7034, 0.8408], ["Hf", 0.6895, 0.0735, 0.5154], ["O", 0.35, 0.6128, 0.7824], ["Hf", 0.8171, 0.8996, 0.7105], ["O", 0.5526, 0.2562, 0.8493], ["Hf", 0.1392, 0.6096, 0.5397], ["O", 0.4888, 0.2724, 0.9505], ["O", 0.2944, 0.9806, 0.9588], ["O", 0.7924, 0.7644, 0.4898], ["O", 0.6994, 0.88, 0.6553], ["O", 0.7949, 0.4821, 0.9551], ["O", 0.8547, 0.0588, 0.6828], ["O", 0.8386, 0.3806, 0.7741], ["O", 0.089, 0.4285, 0.7935], ["O", 0.6529, 0.146, 0.5729], ["Hf", 0.8003, 0.6234, 0.6474], ["O", 0.0722, 0.9755, 0.8312], ["Hf", 0.3848, 0.1826, 0.8253], ["Hf", 0.7519, 0.2983, 0.6725], ["O", 0.8965, 0.9506, 0.8826], ["O", 0.7881, 0.1653, 0.8199], ["O", 0.933, 0.3244, 0.6929], ["O", 0.6167, 0.6342, 0.6435]]}, "definitions": "The barrier for holes is the channel's valence edge less the insulator's, and that for electrons is the insulator's conduction edge less the channel's. By our own rule, the glass's valence edge passes over one filled level for every 20 anions, which in oxides usually puts it 0.2 to 0.7 eV under the highest, and with nitrogen can put it further. Its conduction edge passes over up to as many empty levels that are spread over fewer than ten atoms.", "run_times": ["r²SCAN and HSE06 on the channel's crystal in our DFT code (8 atoms): 26 s on 16 vCPUs (Intel Xeon).", "melt, quench and vibrations of the glass with PET-MAD, 6 runs (106 atoms): 1,585 to 1,782 s each on 4 vCPUs (AMD EPYC, Intel Xeon).", "r²SCAN relaxation of the glass in our DFT code, 6 runs (106 atoms): 212 to 595 s each on 16 vCPUs (AMD EPYC).", "levels of the glass in our DFT code, once with HSE06 and twice with dielectric-dependent PBE0, 6 runs (106 atoms): 540 to 1,050 s each on 16 vCPUs (AMD EPYC).", "melt and quench of the insulator on the channel with PET-MAD, 10 runs (216 atoms): 1,036 to 1,395 s each on 16 vCPUs (AMD EPYC).", "r²SCAN relaxation of the stack in our DFT code, 10 runs (216 atoms): 170 to 409 s each on 16 vCPUs (AMD EPYC, Intel Xeon)."]}